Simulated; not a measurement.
{"formula": "AuBi2As", "space_group": "R3m", "property": "optical response and colour of a metal", "method": {"name": "r²SCAN+rVV10", "program": "dft", "known_error": "In our tests on 21 metals, its reflectance near 633 nm missed the measured one by 4 percentage points in the median, but by 19 to 28 in copper, TiN and AuAl₂, and in an earlier test by 38 in VN."}, "notes": ["The spectrum is that of independent particles, without local fields or spin–orbit coupling. The free electrons' damping isn't calculated, but taken as 0.1 eV. The transitions between bands are smeared by 0.1 eV, and their lifetimes, which would smooth peaks and dips, are left out.", "A reflectance is a flat surface's at normal incidence, and the colour is that of its mirror reflection in daylight. They and ε are means over polarisations. The film is free-standing and has that mean ε, and the sunlight is AM1.5G. The sphere is far smaller than the wavelength, and a value for a range is a mean over photon energy.", "r²SCAN+rVV10 puts the filled d bands of Au too high, so any transitions from them begin too low, in a true metal by some tenths of an eV.", "The lowest plasmon is taken as the first energy at which ε₁ rises through zero with an ε₂ under 2, or under 5 if that zero is sharp. The strongest peak of energy loss can lie far higher. Over 8 eV ε₁ often grazes zero, so the plasmon can be many eV wide, and another zero could have counted. Its energy hasn't been tested against measurement."], "structure": {"cell": {"a": 4, "c": 22.371}, "sites": [["Au", "3a", 0, 0, 0], ["Bi", "3a", 0, 0, 0.2486], ["Bi", "3a", 0, 0, 0.4158], ["As", "3a", 0, 0, 0.8313]], "relaxed_in": "r²SCAN+rVV10", "starting_structure": "a calculated one from the Alexandria database"}, "values": {"unscreened_plasma_energy_of_free_electrons_eV": 6.13, "least_unscreened_plasma_energy_over_polarisations_eV": 5.55, "polarisation_of_plasmon_and_onset": "along c", "lowest_plasmon_eV": 14.46, "interband_onset_eV": null, "reflectance_percent": {"450 nm": 78, "550 nm": 76, "633 nm": 78, "650 nm": 78}, "permittivity_at_633_nm": {"ε1": -27, "ε2": 30}, "interband_ε2": {"0.5 eV": 107, "0.75 eV": 120, "1 eV": 92, "1.25 eV": 63, "1.5 eV": 43, "2 eV": 28, "3 eV": 9.8, "5 eV": 3.4}, "plasmonic_quality_−ε1/ε2_at_633_nm": 0.88, "colour_CIELAB": {"L*": 90, "a*": 1, "b*": -1, "C*": 2}, "sunlight_absorbed_by_an_opaque_piece_percent": 22, "daylight_through_a_10_nm_film_percent": 13, "width_of_hyperbolic_range_eV": 0.0, "absorption_of_a_small_sphere_in_water_um2_per_um3": {"400 to 700 nm": 7.2, "700 to 1350 nm": 2.0}, "mean_interband_ε2_from_800_to_2500_nm": 86}, "ground_state": {"method": "r²SCAN+rVV10", "program": "dft", "energy_above_hull_meV_per_atom": 115, "magnetic_order": "none"}, "notes_on_the_results": {"notes": ["The free electrons' plasma energy is 6.13 eV (5.5 across c and 7.2 along c). The plasmon is given for light polarised along c, where the crystal conducts best. With the transitions between bands, the lowest plasmon lies at 14.46 eV, where that polarisation's ε₁ rises through zero and ε₂, with the free electrons' part, is 0.70.", "Up to 8 eV, the mean ε₂ of the transitions between bands has a local peak of 124 at 0.7 eV. For light polarised along c, the ε₂ of the transitions between bands is already over 1 at 0.3 eV, the lowest energy that is looked at, so no onset is given. A clear window, in which it stays under 1 just above the plasmon, is looked for only where the plasmon lies under 5 eV.", "At 633 nm, by axis, ε is −22 + 35i across c and −36 + 19i along c. Depending on the polarisation, it reflects 74% across c and 86% along c, a contrast of 12 points.", "The absorption of a small sphere of it in water has no strong, clear peak between 0.5 and 5 eV, but rises to 155 μm² per μm³ by 5 eV. The sphere's plasmon needs ε₁ near −3.5 and a small ε₂."]}, "run_times": {"this_property": ["r²SCAN+rVV10 single point with independent-particle optics (4 atoms, 722 k-points, 361-point k-mesh for the optics, 64 bands, k·p interpolation between the k-points): 67 s on 4 vCPUs (Intel Xeon)."]}}